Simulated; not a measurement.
{"formula": "Ag3Sc2SnSe6", "space_group": "C2/m", "property": "Bader charges", "method": {"name": "r²SCAN, with Bader's analysis of the density", "program": "our DFT code", "known_error": "In our tests on over 100 crystals, our DFT code's and VASP's mean charges of an element differed by 0.01 e in the median, and by about 0.3 e at most, in perchlorates, where our DFT code's match a calculation with all the electrons."}, "notes": ["Sites are numbered by element in the order of the structure's list, and are given only where an element's atoms differ by 0.05 e or more.", "A Bader charge is not an oxidation state: in a salt it's usually smaller, and in an alloy it also counts how the atoms share the space.", "Our own script averages the atoms' charges, and gives any maximum of the density on a bond between two like atoms of a non-metal or metalloid to those atoms.", "Electrons between the atoms, as in an electride, count as an atom's unless the density has a maximum there.", "The values leave out spin–orbit coupling."], "values": {"mean_charges_e": {"Ag": 0.44, "Sc": 1.8, "Sn": 1.11, "Se": -1.01}, "charges_of_unlike_sites_e": {"Se1": -1.02, "Se2": -1.13, "Se3": -0.86}, "mean_basin_volumes_Å3": {"Ag": 19.5, "Sc": 11.1, "Sn": 19.6, "Se": 28.3}}, "structure": {"cell": {"a": 17.734, "b": 3.944, "c": 7.931, "beta": 103.38}, "sites": [["Ag", "2a", 0, 0, 0], ["Ag", "4i", 0.3316, 0, 0.6612], ["Sc", "4i", 0.3317, 0, 0.1603], ["Sn", "2c", 0, 0, 0.5], ["Se", "4i", 0.1648, 0, 0.5974], ["Se", "4i", 0.1744, 0, 0.08], ["Se", "4i", 0.4941, 0, 0.24]], "relaxed_in": "r²SCAN", "starting_structure": "a calculated one from the Alexandria database"}, "ground_state": {"method": "r²SCAN", "program": "our DFT code", "energy_above_hull_meV_per_atom": 47, "magnetic_order": "none"}, "run_times": {"this_property": ["Our DFT code, r²SCAN single point with Bader charges (12 atoms, 405 k-points): 53 s on 16 vCPUs (Intel Xeon)."]}}